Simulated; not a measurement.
{"formula": "SrIn3", "space_group": "Pmmn", "property": "orbital make-up of the electronic states", "method": {"name": "r²SCAN, with Löwdin's projections of the states", "program": "our DFT code", "known_error": "In our tests on 61 crystals, our DFT code and VASP agreed within 0.05 eV on a centre and 1 point on a share nine times in ten, but another choice of orbitals often changes a share by 10 to 60% of itself, and typically moves a centre by 0.1 eV, or by 0.3 for an early metal's d and 0.7 for a metal's p."}, "notes": ["Our DFT code projects the states on free atoms' orbitals, made orthogonal by Löwdin's method, and our own script averages over energy, so counts and shares are approximate.", "A shell's centre is the mean energy of the middle 80% of its filled states, over all its element's atoms, and its marks are the means around their 10% and 90% points. Its count includes its share of the bonds, so a formally empty shell has one too.", "Energies are from the Fermi level, and states are counted down to −17 eV. A shell may have gaps between its marks, so its centre is a mean and needn't be a level. Weight in a distant band can pull a mark far out, and the centre too.", "Densities of states are of both spins, and are converged to about 5%, except beside narrow peaks and in dips. Those at the Fermi level are averaged over about 0.1 eV, so beside a steep edge they take in its tail.", "The rest of the states lies in shells that aren't named, such as most elements' outer s, or in no orbital, as between the atoms. Most metals' empty p shells aren't projected on, so their neighbours' counts and shares take in part of that weight.", "The empty d shell of Sr is projected on for the shares, and not for the counts.", "The d shell of Sr is wide enough to take in part of the neighbours' states, so its weight at the Fermi level can be too high.", "These states are calculated without spin–orbit coupling, which would split In 5p."], "structure": {"origin_choice": 2, "cell": {"a": 4.841, "b": 6.672, "c": 7.248}, "sites": [["Sr", "2a", 0.25, 0.25, 0.0891], ["In", "2b", 0.25, 0.75, 0.2546], ["In", "4e", 0.25, 0.5177, 0.6368]], "relaxed_in": "r²SCAN", "starting_structure": "a calculated one from the Alexandria database"}, "values": {"filled_shells": {"In 5s": {"electrons_per_atom": 1.3, "centre_eV": -5.23, "lower_mark_eV": -8.4, "upper_mark_eV": -1.6}, "In 5p": {"electrons_per_atom": 2.2, "centre_eV": -2.8, "lower_mark_eV": -7.0, "upper_mark_eV": -0.6}}, "states_at_the_fermi_level_per_eV_per_atom": 0.37, "mean_states_per_eV_per_atom_in_ranges_from_the_fermi_level": {"−1.5 to 0 eV": 0.45, "−0.3 to 0 eV": 0.34, "0 to 0.3 eV": 0.4, "0 to 1.5 eV": 0.47}, "shares_at_the_fermi_level_percent": {"In 5p": 57, "Sr 4d": 25, "In 5s": 14, "the rest": 4}, "states_at_the_fermi_level_per_eV_per_atom_of_its_element": {"Sr 4d": 0.36, "In 5s": 0.069, "In 5p": 0.28}}, "ground_state": {"method": "r²SCAN", "program": "our DFT code", "energy_above_hull_meV_per_atom": 52, "magnetic_order": "none"}, "notes_on_the_results": {"notes": ["Within 1.5 eV of the Fermi level the density of states, per eV and atom and averaged over about 0.1 eV, is highest (0.76) at +1.10 eV. Within 1.5 eV of the Fermi level it is lowest (0.28) at +0.65 eV.", "The remaining notes are on the crystal's structure and ground state.", "Another structure of this formula, one from Alexandria in space group Cmcm, lies 13 meV per atom below the crystal."]}, "run_times": {"this_property": ["Our DFT code, r²SCAN single point with density of states, 2 runs (8 atoms, 240 k-points, 1,260-point k-mesh for the density of states): 30 to 39 s each on 16 vCPUs (Intel Xeon).", "Of these, the runs added for the analysis of the shells (methods run: r²SCAN) used 10 vCPU-minutes.", "Of these, the runs added for the analysis of the Fermi level (methods run: r²SCAN) used 8.0 vCPU-minutes.", "A calculation may also rest on runs that weren't added for it."]}}